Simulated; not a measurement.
{"molecule": "Cr(C2H4)(CO)4", "what": "The cross section and rate for the ionisation of tetracarbonyl(ethylene)chromium by electrons, with its polarisability, in the gas", "formula": "C6H4CrO4", "ligands": {"C2H4": "ethylene", "CO": "carbonyl"}, "about": "Each species is calculated as one molecule in vacuum, in its lowest form found. Molecules are chosen to fill series, and some have never been made.", "series": ["The ions of M(C2H4)(CO)4, in the gas", "The ions of Cr(CO)4L (L neutral), in the gas"], "method": {"structure": "The lowest form found of the neutral, a singlet, from starts that the learned potential OrbMol-v2 proposed. It was relaxed in ωB97X-D3(BJ), in PySCF.", "cross_section": "The binary-encounter-Bethe (BEB) model of Kim and Rudd (Phys. Rev. A 50, 3954), a formula with no fitted constant, on the binding and kinetic energies of Hartree–Fock orbitals from PySCF 2.15.1. Those are in def2-TZVP. The level with the largest share (96%) of the orbital that ωB97X-D3(BJ)'s ion lacks is moved to ωB97M-V's vertical ionisation energy, as is any that lies above that, and the others keep Hartree–Fock's energies, which are often too deep. The rates depend strongly on those levels, so they're rougher than the peak. It's the total over all the ions that a collision gives, but leaves out excitation followed by autoionisation. Orbitals of like energies are listed together. Atoms beyond Ne have that basis uncontracted, and SBKJC core potentials, after Huo and Kim (Chem. Phys. Lett. 319, 576). Ionisation from those cores is left out.", "on_G₀W₀'s_levels": "The same sum, on ωB97X-D3(BJ)'s orbitals in that basis, with their binding energies from PySCF's G₀W₀ (density-fitted, by analytic continuation), and with no level moved. Each estimates a band of the photoelectron spectrum, without spin–orbit coupling, though beyond about 20 eV a real band often breaks up into satellites. Levels that DFT puts deeper than 40 eV only keep DFT's energies, and are marked so. A level's make-up is Löwdin's, in the free atoms' orbitals.", "dipole_and_polarisability": "ωB97M-V without its VV10 term, in PySCF, with all electrons in x2c-TZVPPall and diffuse functions. The polarisability is the electronic part alone, from the dipole in small static fields."}, "checks_against_measurements": ["On 1 measured peak cross section of a transition metal's compound, BEB on Hartree–Fock's levels is off by 0.30 Å² (2.0%), but that is too few to judge. BEB on G₀W₀'s levels is off by 9.7%.", "The rates, and the cross sections away from the peak, aren't checked.", "On 23 measured first photoelectron bands of transition metals' compounds (mostly closed shells), G₀W₀ is off by a mean of 0.25 eV (2.6%) and at most 0.7 eV, which passes the limit of 5% that was set beforehand. Their deeper levels aren't checked.", "On 16 measured polarisabilities (of hydrides, halides, three metallocenes and OsO4), ωB97M-V is off by a mean of 0.31 Å³ (3.6%), which passes the limit of 6% that was set beforehand, as do its trends. It had no case like this one, so this counts as unchecked."], "vertical_ionisation_energy_eV": {"ωB97M-V": 7.61, "PBE0-D3(BJ)": 7.83, "r²SCAN-D4": 8.03, "B2GP-PLYP-D3(BJ)": 8.62}, "Hartree–Fock_orbitals_[binding_eV,kinetic_eV,electrons]": [[8.8, 75.8, 2], [9.4, 97.1, 2, "moved to the ionisation energy"], [9.6, 101.3, 2], [11.7, 39.5, 2], [14.6, 28.9, 2], [15.9, 54.3, 6], [16.6, 41.1, 2], [16.9, 54.1, 6], [17.3, 50.9, 4], [17.7, 48.7, 6], [18.2, 27.7, 2], [19.0, 53.2, 2], [21.5, 69.3, 6], [22.6, 57.2, 2], [22.7, 35.9, 2], [28.9, 38.7, 2], [40.7, 77.2, 8], [61.1, 83.2, 6], [96.1, 45.8, 2], [308.4, 436.1, 12], [561.7, 794.4, 8]], "BEB_cross_section_Å²": {"8 eV": 0.0403, "10 eV": 0.412, "12 eV": 0.976, "15 eV": 1.96, "20 eV": 4.63, "30 eV": 10.4, "50 eV": 16.2, "70 eV": 18.1, "100 eV": 18.6, "200 eV": 16.0, "500 eV": 10.0, "1000 eV": 6.24}, "its_peak": {"eV": 93, "Å²": 18.6}, "BEB_rate_coefficient_for_Maxwellian_electrons_m³_per_s": {"kT = 2 eV": {"value": 5.2e-16, "with_the_methods'_highest_and_lowest_ionisation_energies": [4e-16, 5.2e-16]}, "kT = 3 eV": {"value": 3.3e-15, "with_the_methods'_highest_and_lowest_ionisation_energies": [2.8e-15, 3.3e-15]}, "kT = 5 eV": {"value": 1.9e-14, "with_the_methods'_highest_and_lowest_ionisation_energies": [1.8e-14, 1.9e-14]}, "kT = 10 eV": {"value": 1.1e-13, "with_the_methods'_highest_and_lowest_ionisation_energies": [1e-13, 1.1e-13]}}, "on_G₀W₀'s_levels": {"G₀W₀_levels_[binding_eV,kinetic_eV,electrons,make-up]": [[7.7, 97.6, 2, "66% Cr 3d"], [7.8, 98.2, 2, "68% Cr 3d, 21% O 2p"], [8.3, 85.2, 2, "59% Cr 3d, 21% C 2p"], [11.1, 40.5, 2, "80% C 2p"], [13.6, 29.5, 2, "50% C 2p, 46% H 1s"], [13.9, 58.2, 4, "34% O 2p, 30% C 2s"], [13.9, 58.8, 2, "28% C 2p, 26% C 2s"], [15.1, 42.2, 2, "53% C 2p, 23% O 2p"], [15.2, 54.8, 6, "67% O 2p, 29% C 2p"], [15.6, 52.7, 4, "60% O 2p, 32% C 2p"], [15.9, 49.7, 6, "52% O 2p, 37% C 2p"], [16.3, 56.7, 2, "48% O 2p, 24% C 2p"], [16.6, 27.7, 2, "63% C 2p, 25% H 1s"], [18.5, 69.9, 6, "53% O 2p"], [19.2, 55.1, 2, "32% C 2s, 25% O 2p"], [20.2, 35.2, 2, "35% C 2s, 32% H 1s"], [24.9, 39.6, 2, "63% C 2s, 21% H 1s"], [34.3, 78.4, 8, "57% O 2s"], [52.9, 82.8, 6, "98% Cr 3p", "DFT's"], [82.9, 45.5, 2, "94% Cr 3s", "DFT's"], [282.0, 435.4, 12, "99% C 1s", "DFT's"], [525.0, 793.7, 8, "100% O 1s", "DFT's"]], "BEB_cross_section_Å²": {"8 eV": 0.0478, "10 eV": 0.656, "12 eV": 1.35, "15 eV": 2.63, "20 eV": 6.67, "30 eV": 13.5, "50 eV": 19.7, "70 eV": 21.7, "100 eV": 22.0, "200 eV": 18.6, "500 eV": 11.5, "1000 eV": 7.13}, "its_peak": {"eV": 88, "Å²": 22.1}, "BEB_rate_coefficient_for_Maxwellian_electrons_m³_per_s": {"kT = 2 eV": 7.6e-16, "kT = 3 eV": 4.7e-15, "kT = 5 eV": 2.7e-14, "kT = 10 eV": 1.4e-13}, "agreement": "Its first level, at 7.67 eV, is 1% above ωB97M-V's vertical ionisation energy. Its peak is 18% above that on Hartree–Fock's levels, and its rate at kT = 3 eV is 42% above theirs."}, "in_ωB97M-V": {"dipole_moment_D": 3.28, "mean_polarisability_Å³": 18.0}, "atoms_in_ωB97X-D3(BJ)_Å": "Cr 0.000 0.000 0.000; C -0.515 0.202 2.124; C -1.276 1.111 1.397; H 0.365 0.526 2.685; H -0.964 -0.740 2.458; H -2.321 0.882 1.162; H -1.011 2.172 1.372; C 0.276 -1.011 -1.555; O 0.440 -1.631 -2.504; C 1.487 1.055 -0.223; O 2.406 1.739 -0.320; C 1.149 -1.257 0.826; O 1.899 -1.986 1.292; C -0.901 1.213 -1.141; O -1.380 1.969 -1.854", "run_times": ["ωB97X-D3(BJ) relaxations of a neutral species, with its vibrations, and its single points in four functionals and with spin–orbit coupling, and its ions at that structure, its Hartree–Fock orbitals and its dipole in small fields, in PySCF (15 atoms): 2,190 s on 8 vCPUs (AMD EPYC).", "ωB97X-D3(BJ) single points of a neutral and its cation, with the neutral's Hartree–Fock orbitals and G0W0 levels, in PySCF (15 atoms): 305 s on 8 vCPUs (AMD EPYC)."]}